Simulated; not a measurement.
{"formula": "LaZn2P2", "space_group": "P-3m1", "property": "relaxed structure and formation energy", "method": {"name": "r²SCAN", "program": "dft", "known_error": "On compounds other than oxides and halides in our tests, it missed measured formation enthalpies by 0.06 eV per atom and volumes by 1.6% on average. Its competing phases and elements may have used any of our builds. Put on one zero, their energies agreed within 0.13 meV per atom in nine of ten, but about one magnetic run in fifty ended in another state."}, "notes": ["A learned potential took the relaxation's first steps, and DFT finished it. No distortion of lower symmetry was looked for, except any that an order of spins or orbitals brings, so the crystal may be unstable against one.", "The hull is built from a list of measured and predicted phases of these elements, in the same method. Most of those were relaxed by a learned potential and then loosely by DFT, which in a few left the potential's cell as it was.", "The states at the Fermi level are averaged over about 0.1 eV.", "The formation energy is relative to double hcp La, hcp Zn and black P (measured enthalpies usually start from red P or else from white P, which lies higher).", "Our list of phases has no other structure of this formula, so none was compared."], "structure": {"cell": {"a": 4.113, "c": 6.851}, "sites": [["La", "1a", 0, 0, 0], ["Zn", "2d", "1/3", "2/3", 0.3605], ["P", "2d", "1/3", "2/3", 0.7225]], "relaxed_in": "r²SCAN", "before_relaxation": {"source": "a calculated one, made by putting other elements into a structure from the Materials Project or the Crystallography Open Database and relaxing it with the learned potential PET-OMat", "space_group": "P-3m1", "cell": {"a": 4.125, "c": 6.849}, "sites": [["La", "1a", 0, 0, 0], ["Zn", "2d", "1/3", "2/3", 0.3599], ["P", "2d", "1/3", "2/3", 0.7262]]}}, "values": {"formation_energy_eV_per_atom": -0.855, "energy_above_hull_meV_per_atom": 46, "cohesive_energy_eV_per_atom": 3.58, "band_gap_eV": 0.0, "states_at_fermi_level_per_eV_per_atom": 0.37, "unenhanced_sommerfeld_coefficient_mJ_per_K2_per_mol_of_atoms": 0.88, "density_g_per_cm3": 5.49, "volume_Å3_per_atom": 20.07, "magnetic_order": "none", "dimensions_of_bonding": 3, "is_polar": false, "nearest_neighbours_Å": {"Zn–P": 2.44, "La–P": 3.04}, "neighbours": {"La": "6 P at 3.04 Å and 6 Zn at 3.43 Å [LaP₆ octahedron, angles 85 to 95°]", "Zn": "4 P (3 at 2.44 and 1 at 2.48 Å), 3 Zn at 3.05 Å and 3 La at 3.43 Å [ZnP₄ tetrahedron, angles 103 to 115°]", "P": "4 Zn (3 at 2.44 and 1 at 2.48 Å) and 3 La at 3.04 Å"}, "lowest_mixture_of_other_formulas": [{"formula": "LaZn3P3", "space_group": "Pnma", "share_of_atoms": 0.724, "formation_energy_eV_per_atom": -0.76, "structure_is_by_analogy": true}, {"formula": "LaP", "space_group": "Fm-3m", "share_of_atoms": 0.179, "formation_energy_eV_per_atom": -1.823, "structure_is_from": "the Materials Project"}, {"formula": "LaZn13", "space_group": "Fm-3c", "share_of_atoms": 0.097, "formation_energy_eV_per_atom": -0.249, "structure_is_from": "the Materials Project"}], "energy_above_that_mixture_meV_per_atom": 46}, "notes_on_the_results": {"notes": ["Through its 6 P, La shares edges with 6 La and 6 Zn, and corners with 12 Zn. Through its 4 P, Zn shares edges with 3 La and 3 Zn, and corners with 6 La and 6 Zn (Zn–P–Zn 115°).", "The relaxed crystal is itself among the listed phases, one from Alexandria.", "No lower state came from starting with parallel or opposed spins."]}, "run_times": {"relaxation_and_ground_state": ["r²SCAN single point, 10 runs: from 5 s (5 atoms, 450 k-points, light settings) to 11 s (5 atoms, 1,029 k-points) on 4 vCPUs (AMD EPYC), summing to 79 s.", "r²SCAN single point, 2 runs (10 atoms, spin-polarised, light settings): 10 s (288 k-points) and 10 s (250 k-points) on 16 vCPUs (AMD EPYC).", "r²SCAN relaxation (5 atoms, 450 k-points, 5 steps): 11 s on 4 vCPUs (AMD EPYC).", "r²SCAN relaxation (5 atoms, 1,029 k-points, 5 steps): 9 s on 16 vCPUs (AMD EPYC).", "r²SCAN single point with band energies (5 atoms, 450 k-points, bands at 258 k-points): 16 s on 4 vCPUs (AMD EPYC).", "Together these used 15 vCPU-minutes."]}}